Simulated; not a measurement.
{"formula": "Gd4Ni6Al23", "space_group": "C2/m", "property": "magnetic moments under pressure", "method": {"name": "r²SCAN, from cells of slightly less and more volume with the shape and atoms relaxed, at 0 K", "program": "dft", "known_error": "In our tests of r²SCAN on three strongly magnetic metals, the net moment's fall with pressure was within 12% of the measured one in two of them, but three times too small in YFe₂, and in 29 crystals whose d ln m/d ln V was 1 or more, another meta-GGA found no magnetic order in half, and typically differed by a factor of two in the rest."}, "notes": ["The remaining notes are on the crystal's structure and ground state.", "r²SCAN can choose the wrong magnetic order in a metal."], "values": {"log_moment_slope_with_log_volume": 0.05, "hydrostatic_bulk_modulus_GPa": 104}, "structure": {"cell": {"a": 15.812, "b": 4.064, "c": 18.182, "beta": 112.97}, "sites": [["Gd", "4i", 0.2646, 0, 0.718], ["Gd", "4i", 0.428, 0, 0.0934], ["Ni", "4i", 0.0073, 0, 0.6355], ["Ni", "4i", 0.227, 0, 0.8984], ["Ni", "4i", 0.3107, 0, 0.4326], ["Al", "2a", 0, 0, 0], ["Al", "4i", 0.0808, 0, 0.1872], ["Al", "4i", 0.09, 0, 0.5501], ["Al", "4i", 0.0907, 0, 0.7794], ["Al", "4i", 0.1446, 0, 0.3581], ["Al", "4i", 0.2023, 0, 0.0209], ["Al", "4i", 0.2549, 0, 0.5459], ["Al", "4i", 0.2758, 0, 0.1759], ["Al", "4i", 0.3766, 0, 0.9045], ["Al", "4i", 0.3913, 0, 0.3384], ["Al", "4i", 0.4316, 0, 0.5602], ["Al", "4i", 0.4679, 0, 0.7178]], "relaxed_in": "r²SCAN", "starting_structure": "a calculated one from the Open Quantum Materials Database"}, "ground_state": {"method": "r²SCAN", "program": "dft", "energy_above_hull_meV_per_atom": 1, "magnetic_order": "antiferromagnetic"}, "notes_on_the_results": {"notes": ["With 2% less and more volume (steps of 0.02 in ln V), and the shape and atoms relaxed, in the same magnetic order, the pressure changes by +2.18 and −2.00 GPa, which is a bulk modulus of 104 GPa. Each 1% of volume changes a by 0.36%, b by 0.28% and c by 0.37%, and the angles too.", "The integral of the spin density's size, which is 0.93 μB per atom, changes by −0.11% when squeezed and by +0.11% when stretched, so d ln m/d ln V is 0.05."]}, "run_times": {"this_property": ["r²SCAN relaxation in a fixed cell, 9 runs (66 atoms, 144 k-points, spin-polarised): from 4.5 min to 11 min (both of those: 4 steps) on 16 vCPUs, summing to 63 min."]}}